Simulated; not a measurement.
{"formula": "Bi4Ta2O11", "space_group": "P-1", "property": "doping limits", "method": {"name": "r²SCAN supercells of the charged native defects, at one k-point, corrected for their size, and set against HSE06's band edges", "program": "VASP 6.6.1, with our DFT code for the band edges and the permittivity, and pydefect 0.10.1 for the correction", "known_error": "Where two crystals' limits differed by 0.75 eV or more, the one with the lower value had reached the higher measured carrier density in 26 of 26 p-type pairs, mostly against three oxides, and 36 of 47 n-type ones, and in wide gaps the limits can be too hopeful by 0.7 eV or more."}, "notes": ["The limits are from vacancies of Bi, Ta and O; interstitial Bi, Ta and O; the antisites O on Ta, O on Bi, Ta on O, Ta on Bi, Bi on O and Bi on Ta. Of the sites of Bi and O, only three each were calculated. Net charges are in brackets, with any spin. With its electrons paired, each is taken at its usual charges, or, if it has none, at growing charges of both signs, up to one that is too great for it, and beyond 4 only as far as its ions' full charges lead. Unpaired electrons are tried where one of those states has a level for them. A listed state needn't be the defect's stable one anywhere in the gap, and at a high charge may include carriers that the host traps beside it. The supercell has 68 atoms, and its images lie 10.1 Å apart. There, at one mean-value k-point, away from Γ, VASP relaxed 153 defect structures with PBEsol, and then, with r²SCAN, each defect's best at each charge that it held. A relaxation stops, often at its first step in the second functional, once it is predicted to gain under 4 meV more in the first or 8 meV in the second, and that gain is counted. One that runs out of steps may have up to 50 meV left. The size correction (after Kumagai and Oba) uses a static permittivity of 33 to 89 by axis.", "A limit is the Fermi level at which the first of these native defects costs nothing, and says nothing of whether a dopant dissolves or is shallow.", "The remaining notes are on the crystal's structure and ground state.", "With spin–orbit coupling a gap in r²SCAN is usually too narrow, so it needn't be nearer the real one than the gap without."], "caution": "The crystal's structure or ground state is in some doubt; see the notes after the results.", "values": {"host_band_gap_eV": 4.06, "p_type_limit_above_valence_band_eV": 1.18, "n_type_limit_below_conduction_band_eV": null, "growth_for_these_limits": "the best for each doping"}, "structure": {"cell": {"a": 6.613, "b": 7.668, "c": 9.942, "alpha": 79.01, "beta": 89.57, "gamma": 89.87}, "sites": [["Bi", "2i", 0.0679, 0.0488, 0.3169], ["Bi", "2i", 0.1096, 0.5459, 0.3317], ["Bi", "2i", 0.2491, 0.8732, 0.023], ["Bi", "2i", 0.2644, 0.3749, 0.0196], ["Ta", "2i", 0.4105, 0.2024, 0.6906], ["Ta", "2i", 0.4155, 0.703, 0.6865], ["O", "2i", 0.0408, 0.0875, 0.1049], ["O", "2i", 0.0947, 0.6131, 0.118], ["O", "2i", 0.1316, 0.2576, 0.651], ["O", "2i", 0.1315, 0.6565, 0.673], ["O", "2i", 0.2832, 0.2691, 0.2623], ["O", "2i", 0.2862, 0.8542, 0.2629], ["O", "2i", 0.3428, 0.9464, 0.713], ["O", "2i", 0.3884, 0.1754, 0.8947], ["O", "2i", 0.4123, 0.6335, 0.9014], ["O", "2i", 0.4821, 0.4537, 0.685], ["O", "2i", 0.4941, 0.7823, 0.4998]], "relaxed_in": "r²SCAN", "starting_structure": "a calculated one from the Materials Project"}, "ground_state": {"method": "r²SCAN", "program": "our DFT code", "energy_above_hull_meV_per_atom": 0, "magnetic_order": "none"}, "notes_on_the_results": {"notes": ["Aligned by the mean electrostatic potential, HSE06's valence-band top lies 0.52 eV below r²SCAN's, and its conduction-band bottom 0.25 eV above r²SCAN's, whose gap is 3.29 eV with the supercell's settings. These values leave out spin–orbit coupling, which narrows the ground state's gap by 0.38 eV. HSE06 can make a gap this wide too narrow, and both limits too hopeful. In our tests the limits were up to 0.7 eV too hopeful in main-group oxides and nitrides, and the gaps fell shortest in salts, while those of titanates and a tantalate were about right. The chemical potentials are bounded by the crystal's competing phases, calculated in our DFT code with r²SCAN at 0 K, and by O₂ at 1000 K and 1 bar, with free energies from CODATA and the NIST-JANAF tables. Any lower form of its own formula is ignored.", "p-type limit: 1.18 eV, counted from the valence-band top into the gap. With the Fermi level there, the O vacancy (2+) costs nothing. This is in the growth that favours p-type doping most, with chemical potentials, counted from the elements at 0 K, of −1.59 eV for Bi, −8.61 eV for Ta and −1.10 eV for O, in equilibrium with O₂ gas at 1000 K and 1 bar and solid Bi₃TaO₇ (structure by analogy).", "In that growth, with the Fermi level at the valence-band top, the formation energies, in the order in which the donors would pin it, are −2.36 eV for the O vacancy (2+), −2.06 eV for Ta on Bi (2+), −6.49 eV for Ta on O (7+), −4.56 eV for Bi on O (5+), −3.89 eV for interstitial Ta (5+), −3.62 eV for Ta on O (6+, spin 1/2), −2.30 eV for Bi on O (4+, spin 1/2), −2.86 eV for interstitial Bi (5+), −1.97 eV for interstitial Bi (4+, spin 1/2), −1.13 eV for interstitial Bi (3+), −0.81 eV for interstitial Ta (4+, spin 1/2), −0.79 eV for Ta on O (5+), 0.16 eV for Bi on O (3+), 1.77 eV for Ta on O (4+, spin 1/2), 0.54 eV for the O vacancy (+, spin 1/2), 1.94 eV for interstitial Bi (2+, spin 1/2), 2.56 eV for Bi on O (2+, spin 1/2), 4.30 eV for Ta on O (3+), 5.62 eV for O on Ta (3+), 6.33 eV for O on Ta (2+, spin 1/2), 7.23 eV for Ta on O (2+, spin 1/2), 4.56 eV for O on Bi (+), 4.98 eV for Bi on O (+), 7.35 eV for O on Ta (+) and 9.99 eV for Ta on O (+). Around the O vacancy (2+), one O atom nearby moves 2.4 Å, into the empty site (so that the vacancy is then on that atom's site), and then has 2 Ta at 1.96 to 2.02 Å.", "n-type limit: not settled, since the whole cell rearranged around one form of O on Ta (7−), which might pin first. The structures that did settle put it at 1.28 eV or more, counted from the conduction-band bottom into the gap. With the Fermi level at that value, the Bi vacancy (3−) costs nothing. This is with chemical potentials, counted from the elements at 0 K, of 0.00 eV for Bi, −5.82 eV for Ta and −2.19 eV for O, in equilibrium with elemental Bi and solid BiTaO₄ from the Materials Project.", "In that growth, with the Fermi level at the conduction-band bottom, the formation energies, in the order in which the acceptors would pin it, are −3.85 eV for the Bi vacancy (3−), −2.45 eV for interstitial O (2−), −2.40 eV for Bi on Ta (2−), −5.75 eV for O on Bi (5−), −7.51 eV for O on Ta (7−), −5.13 eV for the Ta vacancy (5−), −1.64 eV for O on Ta (5−), −0.22 eV for O on Ta (4−, spin 1/2), −0.11 eV for O on Bi (3−), 0.30 eV for Bi on Ta (−, spin 1/2), 3.03 eV for O on Ta (3−), 2.51 eV for O on Bi (2−, spin 1/2), 2.67 eV for Bi on O (2−, spin 1/2), 5.96 eV for Ta on O (4−, spin 1/2), 6.81 eV for Ta on O (3−), 5.74 eV for O on Ta (2−, spin 1/2), 3.35 eV for Bi on O (−), 7.78 eV for Ta on O (2−, spin 1/2), 5.36 eV for O on Bi (−) and 7.98 eV for Ta on O (−). For O on Ta (−), a lower form of O on Ta (5−), a lower form of Ta on O (3−) and Bi on O (3−) there is only a rough estimate from PBEsol, by which each would pin the Fermi level later. Around the Bi vacancy (3−), its 7 nearest O (at first 2.28 to 2.74 Å away) move by 0.1 to 0.4 Å outwards.", "O on Bi (3+) and O on Bi (2+) are left out, since each doesn't hold that charge here, and takes electrons from the valence band or from distant atoms. Whether a defect holds a charge was tested only in PBEsol or r²SCAN, so a state that is left out might be held with the Fermi level between r²SCAN's band edge and HSE06's.", "The remaining notes are on the crystal's structure and ground state.", "The ground state's band edges weren't searched for again with spin–orbit coupling, so its gap with that may be too wide.", "Without spin–orbit coupling, a wide gap in r²SCAN of an oxide of Bi is typically within about 10% of the measured edge of absorption."]}, "run_times": {"this_property": ["Our DFT code, r²SCAN single point (34 atoms, 18 k-points): 9 s on 16 vCPUs (AMD EPYC).", "Our DFT code, HSE06 single point with band energies (34 atoms, 18 k-points, bands at 2 k-points): 4.4 min on 16 vCPUs (AMD EPYC).", "Our DFT code, r²SCAN single point with band energies (34 atoms, 48 k-points, bands at 4 k-points): 16 s on 16 vCPUs (AMD EPYC).", "Our DFT code, r²SCAN DFPT Γ-point phonons, permittivity and Born charges with their ground state (34 atoms, 18 k-points, further k-points of its own for the field's response): 2.5 min on 16 vCPUs (AMD EPYC).", "pydefect, finite-size charge corrections, 200 runs: 1 to 4 s each on 4 vCPUs, summing to 7.7 min.", "Its runs, timed or not, include those on the perfect crystal, and any on an element, but not those behind its hull of competing phases."]}}